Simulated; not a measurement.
{"formula": "Tl2HgPaBr6", "space_group": "P1", "property": "effective masses", "method": {"name": "r²SCAN+rVV10 without spin–orbit coupling or phonons, as the bare bands' conductivity masses, averaged over each edge's carriers at 300 K", "program": "The DFT code and BoltzTraP2 26.3.1"}, "notes": ["A carrier's mass is the harmonic mean over directions.", "The distance to the next band is the least at one k-point, among the states within 0.1 eV of the edge.", "A density-of-states mass is that of one band with both spins which would hold as many carriers.", "The moments are held in their order, which a real crystal may have lost at 300 K. Another order, even of nearly the same energy, can halve or double a heavy mass.", "Values are capped at 50 mₑ. A heavier mass is only rough, and the interpolation's noise can make it far too light.", "In reality an actinide's 5f bands are much changed by spin–orbit coupling and by correlation, which are left out, so the figures for any edge that is made of them are only a rough guide.", "Coordinates of k are in the reciprocal axes of the conventional cell.", "The remaining notes are on the crystal's structure and ground state.", "Few compounds of Pa have been made, so a missing competing phase is likelier than usual.", "A partly filled 5f shell has several states in r²SCAN, and a calculation can end in one that is up to 0.1 eV per atom above the lowest, with another gap and another ranking of the magnetic orders.", "r²SCAN puts the filled 5f levels of protactinium too high and the empty ones too low, so the real gap may be much wider than r²SCAN's, as it was by 1.5 to 2 eV in our tests of three dioxides.", "With spin–orbit coupling a gap in r²SCAN+rVV10 is usually too narrow, so it needn't be nearer the real one than the gap without.", "r²SCAN+rVV10 can choose the wrong magnetic order, or give one to a crystal that really has none."], "caution": "Some of these results are doubtful; see the notes after them.", "structure": {"cell": {"a": 6.675, "b": 9.403, "c": 7.57, "alpha": 68.76, "beta": 63.51, "gamma": 59.39}, "sites": [["Tl", "1a", 0, 0, 0], ["Tl", "1a", 0.6208, 0.2956, 0.6854], ["Hg", "1a", 0.4147, 0.2534, 0.1929], ["Pa", "1a", 1.0069, 0.7175, 0.6017], ["Br", "1a", 0.2805, 0.654, 0.8388], ["Br", "1a", 0.4494, 0.556, 0.3171], ["Br", "1a", 0.5893, -0.0818, 0.8754], ["Br", "1a", 0.7566, 0.7716, 0.3604], ["Br", "1a", 1.0066, 0.3971, 0.7929], ["Br", "1a", 1.0586, 0.0213, 0.3889]], "relaxed_in": "r²SCAN+rVV10", "starting_structure": "a calculated one from the Alexandria database"}, "values": {"electron_mass_mₑ": 11, "electron_masses_by_direction_mₑ": {"at 15° from the normal to the ac plane": 6.7, "at 11° from a": 12, "normal to the ab plane": 33}, "electron_density_of_states_mass_mₑ": 5.0, "effective_density_of_conduction_states_at_300_K_per_cm3": 2.8e+20, "conduction_bottom_at": "zone-boundary point k = (0.5, 0, 0.5)", "distance_to_the_next_conduction_band_of_its_spin_eV": 0.02, "distance_to_the_conduction_bottom_of_the_other_spin_eV": 0.41, "hole_mass_mₑ": "over 50", "hole_masses_by_direction_mₑ": {"at 26° from a": "over 50", "at 13° from [1−1−1]": "over 50", "at 28° from [10−1]": "over 50"}, "hole_density_of_states_mass_mₑ": 18, "effective_density_of_valence_states_at_300_K_per_cm3": 1.8e+21, "valence_top_at": "Γ", "distance_to_the_next_valence_band_of_its_spin_eV": 1.52, "distance_to_the_valence_top_of_the_other_spin_eV": 1.55}, "ground_state": {"method": "r²SCAN+rVV10", "program": "dft", "energy_above_hull_meV_per_atom": 80, "magnetic_order": "ferromagnetic", "kind_of_order_is_decided_in_this_method": false}, "notes_on_the_results": {"notes": ["Holes, whose edge lies at Γ: 230 mₑ at 26° from a, 390 at 13° from [1−1−1] and 690 at 28° from [10−1], with a harmonic mean of 360. Their density-of-states mass, that of one band with both spins which would hold as many carriers as all their valleys do, is 17.5 mₑ. At the edge's own wavevector, the next band of its spin lies 1.61 eV lower. Among the states within 0.1 eV of the edge, that vertical distance falls to about 1.52 eV. The other spin's edge lies about 1.55 eV lower.", "HSE06 puts the conduction bottom at zone-boundary point k = (0.5, 0.5, 0), so the electrons' masses may differ from these.", "The gap of these bands, 1.16 eV, is well under HSE06's, 3.02, so their edges may be other states than the real ones, or have other shapes.", "The remaining notes are on the crystal's structure and ground state.", "The crystal's relaxation moved far from the starting structure.", "The ground state's moments on protactinium are the spins alone, without the orbital moments that spin–orbit coupling brings. The real moments on protactinium, and their order, may be quite different, or they may vanish.", "The magnetic order is undecided, since the lowest states are too close to rank with confidence.", "The gap depends on the order: in r²SCAN+rVV10 and on the same k-points, another state, with opposed spins and no net moment, has a gap that is 0.05 eV wider."], "on_the_method": {"known_error": "We have no test on magnets or on bands as narrow as its electrons' and holes', whose masses depend strongly on the functional, and whose real carriers often hop as small polarons."}}, "run_times": {"this_property": ["r²SCAN+rVV10 single point with band energies, 4 runs (10 atoms, 120 k-points, spin-polarised): from 57 s (bands at 225 k-points) to 1.9 min (bands at 320 k-points) on 16 vCPUs (Intel Xeon), summing to 4.8 min.", "BoltzTraP2, band interpolation and Boltzmann transport (10 atoms, 8 bands, 270 irreducible k-points): 3 s on 4 vCPUs (AMD EPYC).", "Together these used 77 vCPU-minutes."]}}